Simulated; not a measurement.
{"formula": "Hg2PuF8", "space_group": "C2", "property": "relaxed structure and formation energy", "method": {"name": "r²SCAN", "program": "dft", "known_error": "On compounds of Pa to Cm in our tests, with or without rVV10, it missed over 50 measured formation enthalpies by 0.07 to 0.08 eV per atom and 147 volumes by 2.2% on average."}, "notes": ["A learned potential took the relaxation's first steps, and DFT finished it. No distortion of lower symmetry was looked for, except any that an order of spins or orbitals brings, so the crystal may be unstable against one.", "The values with spin–orbit coupling rest on a further run, with no atom moved and the spins started along c. All the others leave it out. With Pa to Cm we haven't tested the coupling's effect on the formation energy against measurement, and it can differ much between functionals and between programs.", "The hull is built from a list of measured and predicted phases of these elements, in the same method. Most of those were relaxed by a learned potential and then loosely by DFT, which in a few left the potential's cell as it was.", "In our tests the cohesive energies of Th to Cm missed by up to 1 eV per atom.", "The density takes Pu's mass number as 244.", "A label such as Hg1 counts that element's sites, in the structure's order.", "Our list of phases has no other structure of this formula, so none was compared.", "A partly filled 5f shell has several states in r²SCAN, and a calculation can end in one that is up to 0.1 eV per atom above the lowest, with another gap and another ranking of the magnetic orders. An order of the 5f electrons can distort a crystal far more here than it really does: in our tests it strained a cubic one by 3.5%.", "The moments on plutonium are the spins alone, without the orbital moment, which opposes the spin and is usually as large or larger. The real moments on plutonium, and their order, may be quite different, or they may vanish.", "Plutonium has no stable isotope, so this crystal is radioactive.", "With spin–orbit coupling a gap in r²SCAN is usually too narrow, so it needn't be nearer the real one than the gap without.", "r²SCAN can choose the wrong magnetic order, or give one to a crystal that really has none."], "caution": "Some of these results are doubtful; see the notes after them.", "values": {"formation_energy_eV_per_atom": -2.618, "energy_above_hull_meV_per_atom": 34, "cohesive_energy_eV_per_atom": 3.64, "band_gap_eV": 1.68, "gap_is_direct": true, "least_direct_gap_eV": 1.68, "density_g_per_cm3": 8.0, "volume_Å3_per_atom": 15.04, "magnetic_order": "ferromagnetic", "kind_of_order_is_decided_in_this_method": false, "net_moment_μB_per_formula_unit": 4.0, "formation_energy_with_spin_orbit_eV_per_atom": -2.62, "band_gap_with_spin_orbit_eV": 1.53, "dimensions_of_bonding": 3, "is_polar": true, "nearest_neighbours_Å": {"Pu–F": 2.18, "Hg–F": 2.21}, "neighbours": {"Hg1 and Hg2": "6 F at 2.21 to 2.50 Å", "Pu": "8 F at 2.18 to 2.39 Å [PuF₈ triangular dodecahedron]", "F1 and F2": "2 Hg at 2.26 to 2.50 Å and 1 Pu at 2.30 to 2.39 Å", "F3 and F4": "1 Pu at 2.18 to 2.21 Å and 1 Hg at 2.21 to 2.22 Å"}, "shortest_distances_of_other_pairs_Å": {"Hg–Pu": 3.73, "Hg–Hg": 3.97}, "lowest_mixture_of_other_formulas": [{"formula": "HgF2", "space_group": "Fm-3m", "share_of_atoms": 0.545, "formation_energy_eV_per_atom": -1.614, "structure_is_from": "the Materials Project"}, {"formula": "PuF4", "space_group": "C2/c", "share_of_atoms": 0.455, "formation_energy_eV_per_atom": -3.897, "structure_is_from": "the Materials Project"}], "energy_above_that_mixture_meV_per_atom": 34}, "structure": {"cell": {"a": 7.483, "b": 11.514, "c": 5.278, "beta": 133.32}, "sites": [["Hg", "2a", 0, 0, 0], ["Hg", "2a", 0, 0.345, 0], ["Pu", "2a", 0, 0.6689, 0], ["F", "4c", 0.1439, 0.4999, 0.9246], ["F", "4c", 0.1883, 0.8303, 0.3515], ["F", "4c", 0.1906, 0.0978, 0.4873], ["F", "4c", 0.2472, 0.2142, 0.0662]], "relaxed_in": "r²SCAN", "before_relaxation": {"source": "a calculated one, made by putting other elements into a structure from the Materials Project or the Crystallography Open Database and relaxing it with the learned potential PET-OMat", "space_group": "I-4", "cell": {"a": 5.472, "c": 11.732}, "sites": [["Hg", "4e", 0, 0, 0.3252], ["Pu", "2a", 0, 0, 0], ["F", "8g", 0.1746, 0.1825, 0.165], ["F", "8g", 0.2226, 0.7601, 0.5562]]}}, "notes_on_the_results": {"notes": ["The crystal's relaxation began in space group I-4 with 11 atoms in the primitive cell, and didn't keep that symmetry.", "Through its 6 F, each Hg shares an edge with 1 Pu, and corners with 4 Hg (Hg–F–Hg 121 to 125°) and 4 Pu. Through its 8 F, Pu shares edges with 2 Hg, and corners with 8 Hg.", "The formation energy is relative to solid Hg, distorted δ-Pu (not its usual form, antiferromagnetic in r²SCAN, unlike the real metal) and F₂ molecules.", "The magnetic order is undecided, since the lowest states are too close to rank with confidence.", "The gap depends on the order: in r²SCAN and on the same k-points, another state, with opposed spins and no net moment, has a gap that is 0.06 eV wider.", "The band gap is direct, at a point near k = (0.13, 0.03, −0.37). Both edges of the gap belong to the majority spin. The conduction bands are as low at a point near k = (0.35, 0.01, −0.51), to within 0.01 eV. r²SCAN puts the filled 5f levels of plutonium too high and the empty ones too low, so the real gap may be much wider than r²SCAN's, as it was by 1.5 to 2 eV in our tests of three dioxides. Here k is in the reciprocal axes of the conventional cell."]}, "run_times": {"relaxation_and_ground_state": ["r²SCAN single point, 6 runs (spin-polarised): from 21 s (22 atoms, 16 k-points, light settings) to 96 s (11 atoms, 245 k-points) on 4 vCPUs (Intel Xeon), summing to 5.5 min.", "r²SCAN single point, 5 runs (spin-polarised): from 37 s (22 atoms, 32 k-points, light settings) to 3.9 min (22 atoms, 128 k-points) on 16 vCPUs (Intel Xeon), summing to 9.5 min.", "r²SCAN relaxation, 4 runs (spin-polarised): from 2.6 min (11 atoms, 75 k-points, 16 steps) to 18 min (22 atoms, 30 k-points, 21 steps) on 16 vCPUs (Intel Xeon), summing to 37 min.", "r²SCAN single point with band energies, 3 runs (11 atoms, 294 k-points, spin-polarised): from 1.8 min (bands at 30 k-points) to 3.8 min (bands at 205 k-points) on 16 vCPUs (Intel Xeon), summing to 7.6 min.", "r²SCAN single point with band energies (11 atoms, 36 k-points, bands at 20 k-points, spin-polarised): 1.9 min on 4 vCPUs (Intel Xeon).", "r²SCAN+SOC single point with band energies, 2 runs (11 atoms, 36 k-points): 2.9 min (bands at 20 k-points) and 9.1 min (with a search for the band edges over many further k-points) on 16 vCPUs (Intel Xeon).", "Together these used 18 vCPU-hours."]}}